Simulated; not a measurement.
{"formula": "TmNiGe", "space_group": "Pnma", "property": "orbital make-up of the electronic states", "method": {"name": "r²SCAN, with Löwdin's projections of the states", "program": "our DFT code", "known_error": "In our tests on 61 crystals, our DFT code and VASP agreed within 0.05 eV on a centre and 1 point on a share nine times in ten, but another choice of orbitals often changes a share by 10 to 60% of itself, and typically moves a centre by 0.1 eV, or by 0.3 for an early metal's d and 0.7 for a metal's p."}, "notes": ["Our DFT code projects the states on free atoms' orbitals, made orthogonal by Löwdin's method, and our own script averages over energy, so counts and shares are approximate.", "A shell's centre is the mean energy of the middle 80% of its filled states, over all its element's atoms, and its marks are the means around their 10% and 90% points. Its count includes its share of the bonds, so a formally empty shell has one too.", "Energies are from the Fermi level, and states are counted down to −12 eV, or −17 for Tm 5d, Ge 4s and Ge 4p. A shell may have gaps between its marks, so its centre is a mean and needn't be a level. Weight in a distant band can pull a mark far out, and the centre too.", "Densities of states are of both spins, and are converged to about 5%, except beside narrow peaks and in dips. Those at the Fermi level are averaged over about 0.1 eV, so beside a steep edge they take in its tail.", "The rest of the states lies in shells that aren't named, such as most elements' outer s, or in no orbital, as between the atoms. Most metals' empty p shells aren't projected on, so their neighbours' counts and shares take in part of that weight.", "The d shell of Tm is wide enough to take in part of the neighbours' states, so its weight in the filled states and at the Fermi level can be too high.", "The remaining notes are on the crystal's structure and ground state.", "Tm is calculated as trivalent, with its 4f electrons held in the core, so their moment and levels are left out. Its PAW file is pslibrary's, regenerated with an added f projector that was set by agreement with VASP."], "caution": "The crystal's structure or ground state is in some doubt; see the notes after the results.", "values": {"filled_shells": {"Tm 5d": {"electrons_per_atom": 2.2, "centre_eV": -2.81, "lower_mark_eV": -7.8, "upper_mark_eV": -0.5}, "Ni 3d": {"electrons_per_atom": 8.8, "centre_eV": -1.92, "lower_mark_eV": -3.1, "upper_mark_eV": -0.9}, "Ge 4s": {"electrons_per_atom": 1.3, "centre_eV": -9.08, "lower_mark_eV": -10.1, "upper_mark_eV": -5.8}, "Ge 4p": {"electrons_per_atom": 3.2, "centre_eV": -2.99, "lower_mark_eV": -5.0, "upper_mark_eV": -0.6}}, "states_at_the_fermi_level_per_eV_per_atom": 0.49, "mean_states_per_eV_per_atom_in_ranges_from_the_fermi_level": {"−1.5 to 0 eV": 0.82, "−0.3 to 0 eV": 0.58, "0 to 0.3 eV": 0.4, "0 to 1.5 eV": 0.43}, "shares_at_the_fermi_level_percent": {"Ni 3d": 37, "Tm 5d": 30, "Ge 4p": 26, "Ge 4s": 1, "the rest": 6}, "states_at_the_fermi_level_per_eV_per_atom_of_its_element": {"Tm 5d": 0.45, "Ni 3d": 0.55, "Ge 4s": 0.018, "Ge 4p": 0.38}}, "structure": {"cell": {"a": 6.778, "b": 4.164, "c": 7.177}, "sites": [["Tm", "4c", 0.0075, 0.25, 0.2076], ["Ni", "4c", 0.3085, 0.25, 0.9193], ["Ge", "4c", 0.1991, 0.25, 0.5896]], "relaxed_in": "r²SCAN", "starting_structure": "a calculated one from the Materials Project"}, "ground_state": {"method": "r²SCAN", "program": "our DFT code", "energy_above_hull_meV_per_atom": 0, "magnetic_order_without_4f_moments": "none"}, "notes_on_the_results": {"notes": ["Within 1.5 eV of the Fermi level the density of states, per eV and atom and averaged over about 0.1 eV, is highest (1.73) at the lower end of that range. Within 1.5 eV of the Fermi level it is lowest (0.28) at +0.55 eV.", "The remaining notes are on the crystal's structure and ground state.", "Learned potentials relaxed some other structures of this formula and put them higher, and DFT didn't calculate them, so one may still be lower."]}, "run_times": {"this_property": ["Our DFT code, r²SCAN single point with density of states (12 atoms, 270 k-points, 1,440-point k-mesh for the density of states): 37 s on 16 vCPUs (AMD EPYC)."]}}